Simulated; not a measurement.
{"formula": "C20H22CuO4", "space_group": "P-1", "property": "effective masses", "method": {"name": "r²SCAN+rVV10 without spin–orbit coupling or phonons, as the bare bands' conductivity masses, averaged over each edge's carriers at 300 K", "program": "The DFT code and BoltzTraP2 26.3.1"}, "notes": ["A carrier's mass is the harmonic mean over directions.", "The distance to the next band is the least at one k-point, among the states within 0.1 eV of the edge.", "A density-of-states mass is that of one band with both spins which would hold as many carriers.", "The moments are held in their order, which a real crystal may have lost at 300 K. Another order, even of nearly the same energy, can halve or double a heavy mass.", "Values are capped at 50 mₑ. A heavier mass is only rough, and the interpolation's noise can make it far too light.", "Coordinates of k are in the reciprocal axes of the conventional cell.", "The remaining notes are on the crystal's structure and ground state.", "r²SCAN binds monovalent Cu in oxides too weakly against divalent Cu and the metal, by about 0.1 eV for each Cu atom in our test against measurement. So it makes Cu₂O unstable against CuO and Cu, though the real one is stable.", "Without a U, the gap in r²SCAN+rVV10 of a compound with moments on an open d shell can be several times too narrow.", "r²SCAN+rVV10 can choose the wrong magnetic order, or give one to a crystal that really has none."], "caution": "Some of these results are doubtful; see the notes after them.", "values": {"electron_mass_mₑ": "over 50", "electron_masses_by_direction_mₑ": {"at 4° from [1−10]": 32, "at 16° from [110]": "over 50", "normal to the ab plane": "over 50"}, "electron_density_of_states_mass_mₑ": 12, "effective_density_of_conduction_states_at_300_K_per_cm3": 1.1e+21, "conduction_bottom_at": "zone-boundary point k = (0.5, 0.5, 0.5)", "distance_to_the_next_conduction_band_of_its_spin_eV": 0.38, "distance_to_the_conduction_bottom_of_the_other_spin_eV": 0.38, "hole_mass_mₑ": 12, "hole_masses_by_direction_mₑ": {"at 9° from a": 4.8, "at 11° from b": 26, "normal to the ab plane": "over 50"}, "hole_density_of_states_mass_mₑ": 7.0, "effective_density_of_valence_states_at_300_K_per_cm3": 4.6e+20, "valence_top_at": "near k = (0.36, 0.03, 0.21)", "distance_to_the_next_valence_band_of_its_spin_eV": 0.08, "distance_to_the_valence_top_of_the_other_spin_eV": 0.09}, "structure": {"cell": {"a": 4.944, "b": 6.943, "c": 13.443, "alpha": 77.75, "beta": 85.51, "gamma": 69.62}, "sites": [["Cu", "1a", 0, 0, 0], ["H", "2i", 0.1042, 0.1134, 0.6183], ["H", "2i", 0.08, 0.6071, 0.2728], ["H", "2i", 0.1746, 0.5304, 0.836], ["H", "2i", 0.0772, 0.5096, 0.4062], ["H", "2i", 0.2039, 0.8076, 0.7073], ["H", "2i", 0.196, 0.4877, 0.0501], ["H", "2i", 0.2283, 0.711, 0.5267], ["H", "2i", 0.2679, 0.9558, 0.4729], ["H", "2i", 0.4033, 0.5049, 0.3429], ["H", "2i", 0.4094, 0.2795, 0.7412], ["H", "2i", 0.4727, 0.2789, 0.5527], ["C", "2i", -0.0056, 0.1617, 0.2482], ["C", "2i", 0.0114, 0.3261, 0.1714], ["C", "2i", 0.1257, 0.815, 0.3656], ["C", "2i", 0.1738, 0.5969, 0.3452], ["C", "2i", 0.1978, 0.9611, 0.2746], ["C", "2i", 0.2283, 0.3379, 0.101], ["C", "2i", 0.2969, 0.8006, 0.4587], ["C", "2i", 0.4031, 0.0319, 0.857], ["C", "2i", 0.4623, 0.8816, 0.2274], ["C", "2i", 0.5129, 0.8179, 0.9166], ["O", "2i", 0.1565, 0.147, 0.8868], ["O", "2i", 0.3499, 0.7748, 0.9913]], "relaxed_in": "r²SCAN+rVV10", "starting_structure": "a measured one from the Crystallography Open Database"}, "ground_state": {"method": "r²SCAN+rVV10", "program": "dft", "energy_above_hull_meV_per_atom": 184, "magnetic_order": "ferromagnetic", "kind_of_order_is_decided_in_this_method": false}, "notes_on_the_results": {"notes": ["Electrons, whose edge lies at the zone-boundary point k = (0.5, 0.5, 0.5): 32.3 mₑ at 4° from [1−10], 580 at 16° from [110] and 32000 normal to the ab plane, with a harmonic mean of 92. Their density-of-states mass, that of one band with both spins which would hold as many carriers as all their valleys do, is 12.1 mₑ. At the edge's own wavevector, the next band of its spin lies 0.42 eV higher. Among the states within 0.1 eV of the edge, that vertical distance falls to about 0.38 eV. The other spin's edge lies about 0.38 eV higher.", "Holes, whose edge lies at a point near k = (0.36, 0.03, 0.21): 4.76 mₑ at 9° from a, 25.7 at 11° from b and 2000 normal to the ab plane, with a harmonic mean of 12.0. Their density-of-states mass, that of one band with both spins which would hold as many carriers as all their valleys do, is 6.98 mₑ. At the edge's own wavevector, the next band of its spin lies 0.34 eV lower. Among the states within 0.1 eV of the edge, that vertical distance falls to about 0.08 eV. The other spin's edge lies about 0.09 eV lower.", "HSE06 puts the conduction bottom at zone-boundary point k = (0.5, 0.5, 0), so the electrons' masses may differ from these.", "The remaining notes are on the crystal's structure and ground state.", "Its volume ends 8% smaller than in the measured structure from which it began. The calculation leaves out thermal and zero-point expansion.", "The magnetic order is undecided, since the lowest states are too close to rank with confidence."], "on_the_method": {"known_error": "We have no test on magnets or on crystals of molecules or on bands as narrow as its electrons' and holes', whose masses depend strongly on the functional, and whose real carriers often hop as small polarons."}}, "run_times": {"this_property": ["r²SCAN+rVV10 single point with band energies, 6 runs (47 atoms, 112 k-points, spin-polarised): from 35 s (bands at 1 k-point) to 2.0 min (bands at 320 k-points) on 16 vCPUs, summing to 6.4 min.", "BoltzTraP2, band interpolation and Boltzmann transport (47 atoms, 8 bands, 562 irreducible k-points): 8 s on 4 vCPUs (AMD EPYC).", "Together these used 1.7 vCPU-hours."]}}